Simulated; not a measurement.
{"material": "amorphous SiO₂/largely crystalline HfO₂ with an oxide layer of 75% Nd and 25% Dy", "family": "dipole layers between amorphous silica and largely crystalline hafnia", "design": {"dopant": "Dy", "codopant": "Nd", "share": 75}, "added_cations_1e14_per_cm2": {"Dy": 1.81, "Nd": 5.44}, "method": "Learned potentials made this structure. NEP89 quenched the two films, and PET-MAD relaxed them, and then, with every mass set to 25 u, melted the middle of the stack at 5000 K, held it at 3200 K for 4.5 ps, cooled it to 1400 K in 9 ps and then to 100 K, and relaxed it. r²SCAN in our DFT code at 500 eV (PAW, Γ point, dipole correction) then relaxed it for up to 12 steps, towards 0.12 eV/Å. Atoms tagged 0 stayed where the potentials put them, and those tagged 2 moved as one body. The undoped stacks' and crystalline oxides' values were calculated beforehand in our DFT code, with the same PAW files. A threshold shift is the vacuum step of a blank, which is the same stack with a layer of HfO₂, less this stack's. The learned potential is poor for open 4f shells, so it melted Y in place of Dy, and only the DFT relaxation tells the two apart. There Dy is trivalent, with its 4f electrons held in the core, so their levels are left out of the gap. The learned potential is poor for open 4f shells, so it melted La in place of Nd, and only the DFT relaxation tells the two apart. There Nd is trivalent, with its 4f electrons held in the core, so their levels are left out of the gap.", "check_against_measurements": "This method missed its check: for six elements, differences between mean shifts were 0.32 V off, where 0.25 was allowed and predicting no change gives 0.44. That supports a large change's direction, and not its size. The other quantities are unchecked. Measured with Dy alone, in other stacks: about −0.25 V from a 1 nm cap, of which an unknown share reached the interface (Van Elshocht et al., Journal of Vacuum Science and Technology B 27, 209, 2009). No measured shift was compared for Nd.", "limits": "There is no silicon channel, gate metal or fixed charge, and the layer was put at the interface by hand. The potentials have no explicit long-range electrostatics. PET-MAD's energies favour large dipoles more than r²SCAN's do, so it probably exaggerates differences between layers. The slab's free faces can set its gap. The melt's height is fixed by an assumed volume for each oxide, which the added thickness mostly repeats.", "note": "This is one small glass. Its step scatters from glass to glass by 0.6 to 1.2 V, depending on the layer, so only the mean of many is a prediction. A state's shares are as our DFT code divides it among the atoms, and another division would give other shares.", "caution": "Some of these results are doubtful; see the notes after them.", "zero_of_the_shifts": "The blank only adds HfO₂ to HfO₂, which should shift nothing, yet its vacuum step lies 0.26 ± 0.05 V from that of the stack with no layer, for an unknown cause. So the zero of these shifts is unsure by about that much, and those from the blank were mostly more negative than the measured ones.", "threshold_shift_of_all_cells_V": {"mean": -0.584, "standard_error": 0.072, "cells": 128, "mean_from_the_stack_with_no_layer": -0.319}, "r2SCAN": {"vacuum_step_hafnia_less_silica_eV": -1.455, "slab_gap_eV": 3.745, "highest_filled_state_shares": {"O": 0.95, "Si": 0.02, "Hf": 0.0, "Nd": 0.02, "Dy": 0.01}, "lowest_empty_state_shares": {"O": 0.39, "Si": 0.0, "Hf": 0.61, "Nd": 0.0, "Dy": 0.0}, "threshold_shift_V": 0.116, "largest_force_left_eV_per_angstrom": 0.06, "dopants": {"Dy": {"effective_coordination_number": 4.75, "oxygen_bond_angstrom": 2.26, "share_of_its_oxygens_on_Si": 0.4, "share_of_its_oxygens_on_Hf": 0.6}, "Nd": {"effective_coordination_number": 5.45, "oxygen_bond_angstrom": 2.391, "share_of_its_oxygens_on_Si": 0.43, "share_of_its_oxygens_on_Hf": 0.52}}, "Si_O_Si_bridges": 41, "oxygens_on_one_Si": 14, "O_O_bonds": 0}, "structure_from_the_learned_potentials": {"cell_angstrom": [10.5, 10.5, 30.0], "elements": "O Si O O O O Si O O O Si O O O Si O O Si O Si O Si O O O Si O Si Si O Si Si O O O O Si O O O O O Si O O O O O Si Si Si Si O O O O O O O O Si O O Si Si Si O O Si O Si O Hf O O O Hf Hf Hf O O O Hf Hf O O O Hf Hf O O Hf O O O O Hf O O Hf Hf Hf O O O O O O Hf O Hf O O O O O Hf O Hf Hf O Hf O Hf O O O O O O Hf O Hf O O O O O Hf Hf O O O O O O O O Nd Nd O Nd O Nd Dy O Nd O O Nd O Dy O O", "tags": "10101111011001011011101010001011110111000010000100101010010000010110110022222221112212211212111112211222112221112121212121212121221122121211121111111111111111111111", "positions_angstrom": [[9.344, 2.337, 16.512], [9.276, 6.598, 9.005], [1.408, 10.192, 10.492], [2.996, 5.014, 5.288], [7.663, 2.156, 11.393], [6.48, 7.39, 11.724], [8.346, 3.511, 12.075], [9.52, 0.756, 10.106], [1.563, 6.036, 7.019], [8.53, 6.359, 10.424], [0.283, 0.695, 11.103], [9.256, 2.443, 7.572], [2.486, 1.594, 9.012], [4.666, 1.51, 13.489], [8.118, 1.306, 7.461], [7.414, 9.944, 10.811], [1.599, 6.912, 12.237], [5.619, 5.34, 8.559], [3.767, 0.676, 11.242], [2.823, 0.344, 10.006], [2.788, 5.108, 16.259], [3.418, 9.474, 7.542], [3.286, 9.689, 13.424], [8.483, 7.932, 8.486], [3.862, 10.229, 15.943], [4.455, 5.193, 5.991], [5.246, 6.572, 5.628], [1.819, 4.564, 6.355], [3.639, 8.98, 14.896], [4.248, 5.209, 7.649], [4.331, 0.194, 12.675], [0.62, 3.61, 10.542], [8.752, 3.252, 13.592], [9.583, 3.92, 11.061], [0.328, 7.123, 8.951], [0.908, 8.221, 17.454], [6.961, 8.989, 12.061], [1.711, 4.576, 11.211], [0.644, 3.569, 8.859], [4.739, 2.2, 7.705], [10.146, 8.079, 6.577], [4.772, 8.794, 6.966], [7.048, 6.03, 11.028], [6.522, 4.073, 8.04], [7.016, 1.912, 6.427], [3.622, 9.763, 9.145], [6.17, 6.789, 8.087], [2.231, 8.208, 15.203], [5.922, 2.996, 6.949], [5.887, 7.631, 6.713], [7.919, 0.922, 10.345], [8.675, 8.676, 7.061], [10.399, 0.148, 12.553], [8.685, 10.321, 7.11], [0.949, 2.158, 11.206], [0.257, 4.085, 6.252], [2.465, 3.141, 6.876], [0.926, 10.427, 15.877], [2.119, 8.528, 7.395], [7.323, 1.287, 8.876], [10.026, 3.853, 7.706], [3.101, 0.407, 6.809], [5.366, 3.873, 5.689], [2.209, 5.456, 12.553], [0.922, 7.451, 7.458], [1.436, 4.529, 15.492], [3.783, 5.445, 12.84], [9.201, 5.213, 8.106], [0.882, 8.791, 15.934], [5.824, 5.42, 10.145], [3.167, 1.871, 7.557], [7.318, 8.254, 6.223], [9.703, 2.438, 23.183], [8.348, 9.442, 24.643], [3.098, 5.938, 24.653], [8.348, 5.937, 24.644], [9.716, 5.937, 23.176], [7.047, 4.185, 24.282], [9.716, 9.439, 23.174], [9.626, 5.93, 21.09], [9.191, 4.64, 18.63], [3.861, 9.444, 20.954], [1.801, 7.687, 24.283], [7.053, 7.688, 24.274], [6.794, 2.356, 17.584], [8.29, 0.702, 22.693], [5.898, 2.44, 24.711], [8.226, 0.865, 17.224], [8.604, 4.212, 20.455], [3.04, 4.18, 22.702], [5.595, 4.129, 15.285], [1.794, 0.69, 24.29], [7.146, 5.709, 20.48], [9.164, 9.452, 20.894], [5.994, 5.756, 17.554], [8.146, 8.736, 13.097], [10.317, 9.369, 18.915], [0.646, 2.438, 24.712], [5.569, 4.186, 22.898], [2.833, 0.796, 20.527], [3.093, 4.134, 20.534], [4.464, 5.938, 23.18], [0.32, 4.185, 22.9], [5.908, 5.943, 24.703], [9.552, 2.49, 21.114], [6.37, 9.949, 17.299], [3.052, 7.69, 22.698], [5.568, 0.692, 22.898], [4.452, 2.439, 23.189], [7.512, 6.266, 15.051], [8.232, 0.974, 20.628], [4.254, 6.0, 21.072], [5.909, 9.436, 24.704], [4.315, 2.35, 21.042], [5.579, 7.69, 22.886], [9.297, 0.778, 19.007], [7.047, 0.691, 24.282], [7.132, 2.792, 20.259], [4.463, 9.44, 23.182], [8.319, 7.483, 20.584], [3.09, 2.441, 24.671], [2.841, 7.6, 20.529], [8.291, 4.179, 22.694], [5.503, 2.24, 19.135], [0.657, 5.942, 24.707], [6.441, 0.413, 19.858], [3.097, 9.441, 24.654], [4.64, 4.241, 19.148], [0.32, 0.692, 22.899], [3.039, 0.702, 22.704], [5.561, 6.241, 19.418], [2.066, 5.647, 19.766], [1.795, 4.185, 24.289], [8.34, 2.44, 24.662], [10.153, 8.267, 15.002], [0.33, 7.689, 22.89], [4.234, 2.549, 17.224], [8.303, 7.69, 22.689], [5.337, 9.481, 18.881], [4.538, 4.482, 16.877], [6.538, 8.083, 19.765], [0.656, 9.435, 24.706], [4.087, 0.662, 18.924], [1.06, 8.086, 20.061], [9.226, 7.54, 18.869], [1.444, 2.893, 15.603], [2.106, 2.615, 19.78], [5.674, 9.756, 12.62], [2.183, 1.326, 17.237], [0.059, 8.285, 12.759], [7.836, 0.518, 15.24], [7.754, 8.49, 15.552], [1.4, 4.884, 13.896], [5.566, 1.409, 15.46], [5.564, 5.97, 13.938], [4.122, 7.718, 18.914], [8.254, 4.493, 16.357], [0.182, 5.19, 16.315], [7.294, 4.837, 12.123], [10.096, 1.566, 14.502], [1.469, 0.079, 19.263], [0.378, 6.153, 18.41], [9.143, 9.562, 17.216], [4.89, 7.927, 14.821]]}, "structure_after_r2SCAN": {"cell_angstrom": [10.5, 10.5, 30.0], "elements": "O Si O O O O Si O O O Si O O O Si O O Si O Si O Si O O O Si O Si Si O Si Si O O O O Si O O O O O Si O O O O O Si Si Si Si O O O O O O O O Si O O Si Si Si O O Si O Si O Hf O O O Hf Hf Hf O O O Hf Hf O O O Hf Hf O O Hf O O O O Hf O O Hf Hf Hf O O O O O O Hf O Hf O O O O O Hf O Hf Hf O Hf O Hf O O O O O O Hf O Hf O O O O O Hf Hf O O O O O O O O Nd Nd O Nd O Nd Dy O Nd O O Nd O Dy O O", "tags": "10101111011001011011101010001011110111000010000100101010010000010110110022222221112212211212111112211222112221112121212121212121221122121211121111111111111111111111", "positions_angstrom": [[9.171, 2.336, 16.493], [9.276, 6.598, 9.005], [1.37, 10.194, 10.468], [2.996, 5.014, 5.288], [7.615, 2.156, 11.389], [6.425, 7.384, 11.714], [8.324, 3.508, 12.048], [9.468, 0.691, 10.166], [1.563, 6.036, 7.019], [8.499, 6.377, 10.415], [0.26, 0.68, 11.129], [9.256, 2.443, 7.572], [2.486, 1.594, 9.012], [4.575, 1.488, 13.512], [8.118, 1.306, 7.461], [7.303, 9.947, 10.798], [1.401, 6.876, 12.278], [5.619, 5.34, 8.559], [3.71, 0.67, 11.252], [2.796, 0.335, 9.998], [2.619, 5.027, 16.244], [3.418, 9.474, 7.542], [3.181, 9.68, 13.42], [8.483, 7.932, 8.486], [3.69, 10.213, 15.952], [4.455, 5.193, 5.991], [5.246, 6.572, 5.628], [1.819, 4.564, 6.355], [3.498, 8.964, 14.886], [4.248, 5.209, 7.649], [4.241, 0.182, 12.689], [0.587, 3.607, 10.538], [8.762, 3.242, 13.552], [9.534, 3.916, 11.007], [0.328, 7.123, 8.951], [0.723, 8.167, 17.423], [6.861, 8.99, 12.045], [1.667, 4.57, 11.214], [0.644, 3.569, 8.859], [4.739, 2.2, 7.705], [10.146, 8.079, 6.577], [4.772, 8.794, 6.966], [7.025, 6.028, 11.029], [6.522, 4.073, 8.04], [7.016, 1.912, 6.427], [3.622, 9.763, 9.145], [6.17, 6.789, 8.087], [2.087, 8.198, 15.191], [5.922, 2.996, 6.949], [5.887, 7.631, 6.713], [7.87, 0.913, 10.358], [8.675, 8.676, 7.061], [10.408, 0.14, 12.597], [8.685, 10.321, 7.11], [0.894, 2.153, 11.205], [0.257, 4.085, 6.252], [2.465, 3.141, 6.876], [0.743, 10.39, 15.858], [2.119, 8.528, 7.395], [7.323, 1.287, 8.876], [10.026, 3.853, 7.706], [3.101, 0.407, 6.809], [5.366, 3.873, 5.689], [2.078, 5.452, 12.581], [0.922, 7.451, 7.458], [1.263, 4.454, 15.476], [3.651, 5.49, 12.89], [9.201, 5.213, 8.106], [0.725, 8.754, 15.913], [5.804, 5.419, 10.144], [3.167, 1.871, 7.557], [7.318, 8.254, 6.223], [9.454, 2.404, 23.115], [8.099, 9.407, 24.575], [2.848, 5.903, 24.585], [8.099, 5.903, 24.576], [9.467, 5.902, 23.108], [6.798, 4.151, 24.214], [9.467, 9.404, 23.106], [9.399, 5.888, 21.025], [8.916, 4.644, 18.561], [3.654, 9.414, 20.904], [1.552, 7.653, 24.215], [6.804, 7.654, 24.206], [6.621, 2.317, 17.535], [8.04, 0.667, 22.625], [5.649, 2.405, 24.643], [8.085, 0.871, 17.181], [8.362, 4.188, 20.389], [2.791, 4.146, 22.634], [5.522, 4.095, 15.258], [1.544, 0.655, 24.222], [6.912, 5.687, 20.445], [8.943, 9.421, 20.842], [5.846, 5.65, 17.531], [8.047, 8.762, 13.091], [10.133, 9.346, 18.866], [0.397, 2.404, 24.644], [5.32, 4.151, 22.83], [2.635, 0.751, 20.443], [2.865, 4.1, 20.448], [4.215, 5.904, 23.112], [0.071, 4.151, 22.832], [5.659, 5.909, 24.635], [9.319, 2.467, 21.051], [6.2, 9.907, 17.175], [2.803, 7.656, 22.63], [5.318, 0.658, 22.83], [4.202, 2.405, 23.121], [7.375, 6.306, 15.084], [8.017, 0.938, 20.565], [4.034, 5.956, 21.002], [5.66, 9.402, 24.636], [4.09, 2.307, 20.976], [5.33, 7.655, 22.818], [9.115, 0.746, 18.975], [6.797, 0.656, 24.214], [6.902, 2.751, 20.214], [4.214, 9.405, 23.114], [8.102, 7.452, 20.511], [2.84, 2.406, 24.603], [2.638, 7.576, 20.46], [8.041, 4.144, 22.626], [5.302, 2.205, 19.081], [0.407, 5.907, 24.639], [6.246, 0.365, 19.757], [2.848, 9.406, 24.586], [4.413, 4.195, 19.072], [0.071, 0.658, 22.831], [2.79, 0.667, 22.636], [5.349, 6.205, 19.352], [1.839, 5.623, 19.706], [1.546, 4.151, 24.221], [8.091, 2.405, 24.594], [9.998, 8.217, 14.989], [0.081, 7.654, 22.822], [4.088, 2.479, 17.135], [8.054, 7.656, 22.621], [5.16, 9.44, 18.753], [4.385, 4.406, 16.806], [6.354, 8.041, 19.632], [0.407, 9.401, 24.638], [3.896, 0.612, 18.846], [0.861, 8.092, 20.046], [9.05, 7.514, 18.828], [1.267, 2.814, 15.6], [1.934, 2.573, 19.651], [5.57, 9.721, 12.629], [2.086, 1.227, 17.166], [-0.09, 8.315, 12.804], [7.691, 0.536, 15.188], [7.643, 8.536, 15.493], [1.279, 4.79, 13.883], [5.436, 1.343, 15.487], [5.462, 5.988, 13.947], [3.924, 7.693, 18.844], [8.047, 4.465, 16.341], [-0.006, 5.121, 16.273], [7.282, 4.833, 12.111], [9.974, 1.559, 14.524], [1.296, 0.055, 19.138], [0.161, 6.104, 18.337], [8.962, 9.535, 17.17], [4.768, 7.934, 14.83]]}, "notes_on_the_results": {"known_limit": "Where our DFT code holds a lanthanide's 4f shell in the core, it uses pslibrary's PAW files with an added f projector. That projector was set by agreement with VASP, so a repeat in VASP isn't wholly independent. "}, "run_times": ["melt and quench of 2 cells with the learned potential PET-MAD, 64 runs (164 atoms): 2,217 to 6,336 s each on 4 vCPUs (AMD EPYC, Intel Xeon).", "r²SCAN relaxation in our DFT code, 128 runs (164 atoms): 153 to 1,060 s each on 16 vCPUs (AMD EPYC, Intel Xeon).", "HSE06 single point in our DFT code, 4 runs (164 atoms): 430 to 1,171 s each on 16 vCPUs (AMD EPYC, Intel Xeon)."]}